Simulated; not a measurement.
{"formula": "NaLiIn2Te4", "space_group": "I-4", "property": "band gap", "method": {"name": "HSE06, without phonons or spin–orbit coupling, but for the values that name the coupling", "program": "dft", "known_error": "In our tests on 150 semiconductors to which it gave 1 to 4 eV, HSE06 missed the measured gap by 0.3 eV on average, and was up to about 1 eV too narrow in ionic ones."}, "notes": ["The change that spin–orbit coupling makes to the gap is from HSE06 made self-consistent with it.", "In our tests on 16 gaps under 4 eV, HSE06 with the coupling was 0.2 eV narrower than measured on average, and it can be 1 eV narrower in an ionic crystal."], "structure": {"cell": {"a": 6.772, "c": 12.32}, "sites": [["Na", "2a", 0, 0, 0], ["Li", "2c", 0, 0.5, 0.25], ["In", "2b", 0, 0, 0.5], ["In", "2d", 0, 0.5, 0.75], ["Te", "8g", 0.2365, 0.2368, 0.3678]], "relaxed_in": "r²SCAN+rVV10", "starting_structure": "a calculated one from the Open Quantum Materials Database"}, "values": {"band_gap_eV": 2.22, "gap_type": "direct", "valence_top_at": "Γ", "conduction_bottom_at": "Γ", "least_direct_gap_eV": 2.22, "band_gap_with_spin_orbit_eV": 1.96, "least_direct_gap_with_spin_orbit_eV": 1.96}, "ground_state": {"method": "r²SCAN+rVV10", "program": "dft", "energy_above_hull_meV_per_atom": 25, "band_gap_eV": 1.84, "band_gap_with_spin_orbit_eV": 1.62, "magnetic_order": "none"}, "run_times": {"this_property": ["HSE06 single point with band energies (8 atoms, 32 k-points, bands at 4 k-points): 20 s on 16 vCPUs (Intel Xeon).", "HSE06 single point (8 atoms, 16 k-points): 8 s on 16 vCPUs (Intel Xeon).", "HSE06+SOC single point (8 atoms, 16 k-points): 59 s on 16 vCPUs (Intel Xeon).", "Together these used 23 vCPU-minutes."]}}